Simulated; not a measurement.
{"formula": "Na4Ce3PaTe8", "space_group": "R-3m", "property": "magnetic ground state among collinear orders", "method": {"name": "r²SCAN+rVV10", "program": "dft", "known_error": "On compounds of Ce, Yb and the actinides in our tests, it told rightly whether a magnet has a net moment or is an antiferromagnet in 29 of 41, and gave moments to 30 of 43 that have no magnetic order. Its competing phases and elements may have used any of our builds. Put on one zero, their energies agreed within 0.13 meV per atom in nine of ten, but about one magnetic run in fifty ended in another state."}, "notes": ["The moments are spins alone, and a site's is that within a sphere whose radius is about 0.4 of its atom's shortest bond.", "The values with spin–orbit coupling rest on a further run, with no atom moved and the spins started along c. All the others leave it out. A small change in Ce's spin doesn't show that the coupling matters little.", "The polarisation is averaged over about 0.1 eV.", "Few compounds of Pa have been made, so a missing competing phase is likelier than usual.", "r²SCAN leaves the 4f electron of trivalent Ce at the Fermi level, which can make an insulator a metal. A partly filled 4f shell has several states in r²SCAN, and a calculation can end in one that is up to 0.1 eV per atom above the lowest.", "A partly filled 5f shell has several states in r²SCAN, and a calculation can end in one that is up to 0.1 eV per atom above the lowest, with another gap and another ranking of the magnetic orders. In our tests, r²SCAN's volumes for metals with moments on uranium, plutonium or americium ran from 6% too small to 15% too large.", "r²SCAN+rVV10 can give a metal moments that are too large, or that the real one lacks, and can choose the wrong order.", "The moment on Ce is the spin alone, without the orbital moment, which opposes the spin and is usually larger."], "caution": "Some of these results are doubtful; see the notes after them.", "structure": {"cell": {"a": 9.105, "c": 22.246}, "sites": [["Na", "3a", 0, 0, 0], ["Na", "9e", 0.5, 0, 0], ["Ce", "9d", 0.5, 0, 0.5], ["Pa", "3b", 0, 0, 0.5], ["Te", "6c", 0, 0, 0.2484], ["Te", "18h", 0.1644, 0.8356, 0.5812]], "relaxed_in": "r²SCAN+rVV10", "starting_structure": "a calculated one from the Alexandria database"}, "values": {"magnetic_order": "ferromagnetic", "kind_of_order_is_decided_in_this_method": false, "net_moment_μB_per_formula_unit": 5.0, "magnetisation_T": 0.11, "site_moments_μB": {"Ce": 1.11, "Pa": 1.47}, "spin_polarisation_at_fermi_level_percent": 99, "whole_band_gap_of_the_insulating_spin_eV": 1.89, "with_spin_orbit": {"sizes_of_spin_moments_μB": {"Ce": 1.1, "Pa": 1.31}, "net_spin_moment_μB_per_formula_unit": 4.88}, "without_it_on_the_same_k_points": {"sizes_of_spin_moments_μB": {"Ce": 1.1, "Pa": 1.47}, "net_spin_moment_μB_per_formula_unit": 5.0}, "list_of_orders": [{"order": "spins opposed in 2/3 of the Ce–Ce pairs at 4.55 Å, 2/3 at 7.87 Å and 1/3 of the Ce–Pa pairs at 4.55 Å", "energy_meV_per_magnetic_atom": -75}, {"order": "spins opposed in 2/3 of the Ce–Ce pairs at 4.55 Å, 2/3 at 7.87 Å and 2/3 of the Ce–Pa pairs at 4.55 Å", "energy_meV_per_magnetic_atom": -65}, {"order": "spins opposed in none of the Ce–Ce pairs at 4.55 Å, all at 7.87 Å and none of the Ce–Pa pairs at 4.55 Å", "energy_meV_per_magnetic_atom": -63}, {"order": "parallel spins", "energy_meV_per_magnetic_atom": 0}, {"order": "Ce opposed to Pa (spins opposed in none of the Ce–Ce pairs at 4.55 Å, none at 7.87 Å and all of the Ce–Pa pairs at 4.55 Å)", "energy_meV_per_magnetic_atom": 16.8}]}, "ground_state": {"method": "r²SCAN+rVV10", "program": "dft", "energy_above_hull_meV_per_atom": 14}, "notes_on_the_results": {"notes": ["Opposed spins lay about as low or lower in the rougher runs, and that order may not have been relaxed in the structure by which parallel spins then gained, so the kind of order isn't decided.", "By their coarse meshes of k-points, the list's energies can be several meV off.", "The moments on protactinium are the spins alone, without the orbital moment, which opposes the spin and is usually as large or larger. The real moments on protactinium, and their order, may be quite different, and in many such metals they vanish.", "This is the lowest state found from seven collinear starts. The list's distances and energies, per Ce or Pa atom, are from rougher runs with fewer k-points, on the structure to which parallel spins first relaxed. With the two compared states relaxed and with the full k-points, the best other state lies 6.1 meV per Ce or Pa atom higher. The list leaves out further states, from −47 up.", "Parallel spins gain 9.9 meV per Ce or Pa atom by a distortion that changes the crystal's symmetry, to which an opposed order led, and the comparison allows for that. Much of that gain may come from another filling of the f orbitals, and not from the atoms' moves.", "A distortion to a lower symmetry strains the crystal by up to 0.2%, which is averaged out in the structure that is given.", "The list's differences are far larger than the final runs', so its states probably have other fillings of the orbitals, and those differences aren't couplings of the spins.", "The ground state's Fermi level lies about 0.3 eV above a gap of about 0.5 eV, with 2 electrons between them for every 16 atoms. It is a half-metal, with its gap in the minority spin. DFT can miss strong correlation in the 5f bands of protactinium, so the real states at the Fermi level may be quite different.", "Spin–orbit coupling takes the ground state's density of states at the Fermi level from 0.40 to 0.52 per eV per atom."]}}